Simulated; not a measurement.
{"formula": "C16H12N4O4Zn", "space_group": "C2/c", "property": "band gap under pressure", "method": {"name": "r²SCAN+rVV10, from cells of slightly less and more volume with the shape and atoms relaxed, at 0 K", "program": "dft", "known_error": "In our tests of r²SCAN on nine mostly stiff crystals without moments, the gap's dE/d ln V was on average 1.0 eV from the measured one and its dE/dP 7 meV per GPa, though a soft crystal's error per GPa can be many times that."}, "notes": ["The remaining notes are on the crystal's structure and ground state.", "The gap in r²SCAN+rVV10 is typically 20 to 30% too narrow, by our tests."], "caution": "Some of these results are doubtful; see the notes after them.", "structure": {"cell": {"a": 13.107, "b": 19.012, "c": 7.08, "beta": 123.94}, "sites": [["Zn", "4e", 0, 0.1933, 0.25], ["C", "8f", 0.0109, 0.4266, 0.0145], ["C", "8f", 0.0702, 0.08, 0.5952], ["C", "8f", 0.1047, 0.4574, 0.6088], ["C", "8f", 0.1144, 0.4696, 0.1215], ["C", "8f", 0.1516, 0.2215, 0.1113], ["C", "8f", 0.1646, 0.0368, 0.7425], ["C", "8f", 0.2056, 0.2629, 0.0091], ["C", "8f", 0.2312, 0.1172, 0.6106], ["O", "8f", 0.0784, 0.256, 0.1458], ["O", "8f", 0.1773, 0.1585, 0.159], ["N", "8f", 0.1126, 0.1295, 0.5126], ["N", "8f", 0.2333, 0.4388, 0.2478], ["H", "8f", 0.0244, 0.0802, 0.9578], ["H", "8f", 0.0205, 0.3698, 0.0251], ["H", "8f", 0.1693, -0.0081, 0.8397], ["H", "8f", 0.1861, 0.4245, 0.6995], ["H", "8f", 0.1712, 0.3157, 0.9495], ["H", "8f", 0.2076, 0.3541, 0.4175]], "relaxed_in": "r²SCAN+rVV10", "starting_structure": "a measured one from the Crystallography Open Database"}, "values": {"gap_slope_with_pressure_meV_per_GPa": null, "gap_slope_with_log_volume_eV": null, "least_direct_gap_slope_with_log_volume_eV": null, "hydrostatic_bulk_modulus_GPa": 18.6}, "ground_state": {"method": "r²SCAN+rVV10", "program": "dft", "energy_above_hull_meV_per_atom": 222, "band_gap_eV": 3.22, "magnetic_order": "none"}, "notes_on_the_results": {"notes": ["With 2% less and more volume (steps of 0.02 in ln V), and the shape and atoms relaxed, the pressure changes by +0.38 and −0.36 GPa, which is a bulk modulus of 18.6 GPa. Each 1% of volume changes a by −0.29%, b by 0.29% and c by 0.87%, and the angles too.", "The r²SCAN+rVV10 gap changes by −83 meV when squeezed and by +67 meV when stretched. Those make no single slope. The squeezed side alone gives a dE/d ln V of 4.13 eV and the stretched side 3.37, and neither counts as a result.", "The least direct gap changes by −93 meV when squeezed and by +70 meV when stretched. Those make no single slope. The squeezed side alone gives a dE/d ln V of 4.66 eV and the stretched side 3.51, and neither counts as a result.", "The remaining notes are on the crystal's structure and ground state.", "Its volume ends 5% smaller than in the measured structure from which it began."]}, "run_times": {"this_property": ["r²SCAN+rVV10 relaxation in a fixed cell, 9 runs (74 atoms, 60 k-points): from 47 s to 2.1 min (both of those: 9 steps) on 16 vCPUs, summing to 13 min.", "r²SCAN+rVV10 single point with band energies, 3 runs (74 atoms, 16 k-points, bands at 35 k-points): 25 to 39 s each on 16 vCPUs (Intel Xeon), summing to 97 s.", "Together these used 4.0 vCPU-hours."]}}